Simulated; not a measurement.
{"formula": "CaZnSnO4", "space_group": "Imma", "property": "Bader charges", "method": {"name": "r²SCAN, with Bader's analysis of the density", "program": "our DFT code", "known_error": "In our tests on over 100 crystals, our DFT code's and VASP's mean charges of an element differed by 0.01 e in the median, and by about 0.3 e at most, in perchlorates, where our DFT code's match a calculation with all the electrons."}, "notes": ["A Bader charge is not an oxidation state: in a salt it's usually smaller, and in an alloy it also counts how the atoms share the space.", "Our own script averages the atoms' charges, and gives any maximum of the density on a bond between two like atoms of a non-metal or metalloid to those atoms.", "The values leave out spin–orbit coupling.", "The remaining notes are on the crystal's structure and ground state.", "The gap of an oxide of Zn, Cd, In or tetravalent Sn in r²SCAN is often half the real one."], "structure": {"cell": {"a": 6.351, "b": 6.358, "c": 9.149}, "sites": [["Ca", "4e", 0, 0.25, 0.6369], ["Zn", "4c", 0.25, 0.25, 0.25], ["Sn", "4a", 0, 0, 0], ["O", "8h", 0, 0.0308, 0.2229], ["O", "8i", 0.2169, 0.25, 0.0046]], "relaxed_in": "r²SCAN", "starting_structure": "a calculated one from the Alexandria database"}, "values": {"mean_charges_e": {"Ca": 1.58, "Zn": 1.34, "Sn": 2.52, "O": -1.36}, "mean_basin_volumes_Å3": {"Ca": 13.5, "Zn": 9.7, "Sn": 10.2, "O": 14.8}}, "ground_state": {"method": "r²SCAN", "program": "our DFT code", "energy_above_hull_meV_per_atom": 94, "magnetic_order": "none"}, "run_times": {"this_property": ["Our DFT code, r²SCAN single point with Bader charges (14 atoms, 200 k-points): 20 s on 4 vCPUs (AMD EPYC)."]}}